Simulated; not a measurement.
{"formula": "KScMo2O8", "space_group": "P-3m1", "property": "spin–orbit splittings at the band edges", "method": {"name": "r²SCAN with spin–orbit coupling", "program": "dft", "known_error": "In our tests on 11 semiconductors with no atom heavier than tellurium, r²SCAN's split-off energies were typically 5% under the measured ones (in Carrier and Wei, arXiv:cond-mat/0403409), while its gaps are usually too narrow, and its spin splittings have had only one test against measurement (Sakano et al., arXiv:1205.3005)."}, "notes": ["The bands, and so the gap, were made self-consistent with spin–orbit coupling, with no atom moved.", "The crystal has an inversion, which with time reversal keeps every level twofold, so no band's spins are split.", "The remaining notes are on the crystal's structure and ground state.", "In a wide-gap oxide of Ti, V, Nb, Ta, Mo or W, the gap in r²SCAN is typically 0 to 15% below the measured edge of absorption, by our tests."], "structure": {"cell": {"a": 5.793, "c": 7.171}, "sites": [["K", "1a", 0, 0, 0], ["Sc", "1b", 0, 0, 0.5], ["Mo", "2d", "1/3", "2/3", 0.2441], ["O", "2d", "1/3", "2/3", 0.0042], ["O", "6i", 0.1652, 0.8348, 0.3232]], "relaxed_in": "r²SCAN", "starting_structure": "a calculated one from the Materials Project"}, "values": {"r²SCAN_gap_without_the_coupling_eV": 4.11, "r²SCAN_gap_with_the_coupling_eV": 4.09, "valence_top_at": "Γ", "conduction_bottom_at": "Γ", "valence_spin_splitting_meV": 0, "valence_spin_splitting_coefficient_α_eV_Å": 0, "conduction_spin_splitting_meV": 0, "conduction_spin_splitting_coefficient_α_eV_Å": 0}, "ground_state": {"method": "r²SCAN", "program": "dft", "energy_above_hull_meV_per_atom": 0, "magnetic_order": "none"}, "notes_on_the_results": {"notes": ["Without the coupling, neither edge is a threefold level that lies clear of the other bands, so no split-off energy is given."]}, "run_times": {"this_property": ["r²SCAN+SOC single point with band energies (12 atoms, 4×4×4 k-mesh, with a search for the band edges over many further k-points): 8 s on 16 vCPUs (AMD EPYC)."]}}